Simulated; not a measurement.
{"formula": "Y2InGa2", "space_group": "P4/mbm", "property": "optical response and colour of a metal", "method": {"name": "r²SCAN", "program": "dft", "known_error": "In our tests on 21 metals, its reflectance near 633 nm missed the measured one by 4 percentage points in the median, but by 19 to 28 in copper, TiN and AuAl₂, and in an earlier test by 38 in VN."}, "notes": ["The spectrum is that of independent particles, without local fields or spin–orbit coupling. The free electrons' damping isn't calculated, but taken as 0.1 eV. The transitions between bands are smeared by 0.1 eV, and their lifetimes, which would smooth peaks and dips, are left out.", "A reflectance is a flat surface's at normal incidence, and the colour is that of its mirror reflection in daylight. They and ε are means over polarisations. The film is free-standing and has that mean ε, and the sunlight is AM1.5G. The sphere is far smaller than the wavelength, and a value for a range is a mean over photon energy. The dip is the lowest clear local minimum from 390 to 750 nm, and its place is only rough.", "The lowest plasmon is taken as the first energy at which ε₁ rises through zero with an ε₂ under 2, or under 5 if that zero is sharp. The strongest peak of energy loss can lie far higher. Over 8 eV ε₁ often grazes zero, so the plasmon can be many eV wide, and another zero could have counted. Its energy hasn't been tested against measurement."], "values": {"unscreened_plasma_energy_of_free_electrons_eV": 3.41, "polarisation_of_plasmon_and_onset": "none, as they are those of the mean ε", "lowest_plasmon_eV": 13.48, "interband_onset_eV": null, "reflectance_percent": {"450 nm": 57, "550 nm": 49, "633 nm": 50, "650 nm": 51}, "permittivity_at_633_nm": {"ε1": 1.8, "ε2": 19}, "dip_in_reflectance": {"wavelength_nm": 400, "reflectance_percent": 48}, "interband_ε2": {"0.5 eV": 33, "0.75 eV": 29, "1 eV": 36, "1.25 eV": 28, "1.5 eV": 21, "2 eV": 19, "3 eV": 13, "5 eV": 7.3}, "colour_CIELAB": {"L*": 76, "a*": 1, "b*": -5, "C*": 5}, "sunlight_absorbed_by_an_opaque_piece_percent": 45, "daylight_through_a_10_nm_film_percent": 23, "width_of_hyperbolic_range_eV": 0.0, "absorption_of_a_small_sphere_in_water_um2_per_um3": {"400 to 700 nm": 14, "700 to 1350 nm": 5.6}, "mean_interband_ε2_from_800_to_2500_nm": 29}, "structure": {"cell": {"a": 7.213, "c": 4.398}, "sites": [["Y", "4g", 0.1735, 0.6735, 0], ["In", "2b", 0, 0, 0.5], ["Ga", "4h", 0.3762, 0.8762, 0.5]], "relaxed_in": "r²SCAN", "starting_structure": "a calculated one from the Open Quantum Materials Database"}, "ground_state": {"method": "r²SCAN", "program": "dft", "energy_above_hull_meV_per_atom": 0, "magnetic_order": "none"}, "notes_on_the_results": {"notes": ["The mean ε₁ first rises through zero at 0.65 eV, but with an ε₂ of 30 that is too damped to count as a plasmon. The lowest zero that is sharp, or has little loss, is the plasmon at 13.48 eV.", "Up to 8 eV, the mean ε₂ of the transitions between bands has a local peak of 36 at 1.0 eV. It is already over 1 at 0.3 eV, the lowest energy that is looked at, so no onset is given. A clear window, in which it stays under 1 just above the plasmon, is looked for only where the plasmon lies under 5 eV.", "At 633 nm, by axis, ε is 1.5 + 24i across c and 2.2 + 11i along c. Depending on the polarisation, it reflects 55% across c and 40% along c, a contrast of 16 points by the unrounded values.", "The absorption of a small sphere of it in water has no strong, clear peak between 0.5 and 5 eV, but rises to 73 μm² per μm³ by 5 eV. The sphere's plasmon needs ε₁ near −3.5 and a small ε₂.", "From 2.51 eV to 4.07 eV, ε₁ is negative for one polarisation and positive for another, and that is the widest of several such stretches. But to count as hyperbolic it has to be larger in size than ε₂ in both, and no such range is 0.05 eV wide. Within that stretch it comes nearest at 3.60 eV, where ε is −6.8 + 12i across c and 6.4 + 11i along c."]}, "run_times": {"this_property": ["r²SCAN single point with independent-particle optics (10 atoms, 250 k-points, 85 empty bands): 28 min on 4 vCPUs (AMD EPYC)."]}}